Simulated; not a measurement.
{"formula": "Sm2Si2O7", "space_group": "P2_1/c", "property": "Bader charges", "method": {"name": "r²SCAN, with Bader's analysis of the density", "program": "our DFT code", "known_error": "In our tests on ten compounds of lanthanides with 4f in the core, our DFT code's charge on the lanthanide was 0.03 to 0.08 e higher than VASP's, and no other element's differed by more."}, "notes": ["Sites are numbered by element in the order of the structure's list, and are given only where an element's atoms differ by 0.05 e or more.", "A Bader charge is not an oxidation state: in a salt it's usually smaller, and in an alloy it also counts how the atoms share the space.", "Our own script averages the atoms' charges, and gives any maximum of the density on a bond between two like atoms of a non-metal or metalloid to those atoms.", "The remaining notes are on the crystal's structure and ground state.", "The measured crystal that matches it was made under high pressure, and may be only metastable at normal pressure.", "Sm is calculated as trivalent, with its 4f electrons held in the core, so their moment and levels are left out. Its PAW file is pslibrary's, regenerated with an added f projector that was set by agreement with VASP.", "Sm's empty 4f level may really lie below the conduction band, and narrow the gap.", "The gap in r²SCAN is usually too narrow, unless a real 4f level lies inside it."], "structure": {"cell": {"a": 6.598, "b": 6.68, "c": 12.616, "beta": 107.96}, "sites": [["Sm", "4e", 0.029, 0.107, 0.3616], ["Sm", "4e", 0.355, 0.1832, 0.1565], ["Si", "4e", 0.2075, 0.5746, 0.3909], ["Si", "4e", 0.396, 0.6746, 0.085], ["O", "4e", 0.0026, 0.7198, 0.3339], ["O", "4e", 0.1617, 0.1084, 0.9621], ["O", "4e", 0.2234, 0.009, 0.5488], ["O", "4e", 0.2932, 0.5054, 0.2891], ["O", "4e", 0.2965, 0.6703, 0.654], ["O", "4e", 0.3772, 0.0863, 0.3424], ["O", "4e", 0.4051, 0.7148, 0.4691]], "relaxed_in": "r²SCAN", "starting_structure": "a measured one from the Crystallography Open Database"}, "values": {"mean_charges_e": {"Sm": 2.29, "Si": 3.31, "O": -1.6}, "charges_of_unlike_sites_e": {"O1": -1.59, "O2": -1.57, "O3": -1.58, "O4": -1.59, "O5": -1.58, "O6": -1.59, "O7": -1.7}, "mean_basin_volumes_Å3": {"Sm": 14.9, "Si": 2.7, "O": 13.8}}, "ground_state": {"method": "r²SCAN", "program": "our DFT code", "energy_above_hull_meV_per_atom": 0, "magnetic_order_without_4f_moments": "none"}, "run_times": {"this_property": ["Our DFT code, r²SCAN single point with Bader charges (44 atoms, 72 k-points): 65 s on 16 vCPUs (Intel Xeon)."]}}